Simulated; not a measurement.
{"formula": "InMo3S3", "space_group": "P6_3/m", "property": "band gap", "method": {"name": "HSE06, without phonons or spin–orbit coupling, but for the values that name the coupling", "program": "dft", "known_error": "In our tests HSE06 closed several narrow gaps, of up to 0.3 eV, and an optical one of 0.75 eV. A zero can also be false where the real crystal has a lower symmetry."}, "notes": ["The calculation keeps the crystal's symmetry, so it could miss a gap that needs orbitals or charges to order, or atoms to pair.", "The change that spin–orbit coupling makes to the gap is from HSE06 made self-consistent with it."], "caution": "The crystal's structure or ground state is in some doubt; see the notes after the results.", "values": {"band_gap_eV": 0.0, "band_gap_with_spin_orbit_eV": 0.0}, "structure": {"cell": {"a": 8.711, "c": 4.432}, "sites": [["In", "2c", "1/3", "2/3", 0.25], ["Mo", "6h", 0.0379, 0.1911, 0.25], ["S", "6h", 0.3607, 0.2866, 0.25]], "relaxed_in": "r²SCAN", "starting_structure": "a calculated one, made by putting other elements into a structure from the Materials Project or the Crystallography Open Database and relaxing it with the learned potential PET-OMat"}, "ground_state": {"method": "r²SCAN", "program": "dft", "energy_above_hull_meV_per_atom": 27, "band_gap_eV": 0.0, "magnetic_order": "none"}, "notes_on_the_results": {"notes": ["The valence and conduction bands overlap, by at least 0.08 eV.", "With the coupling, the valence and conduction bands overlap, by at least 0.08 eV.", "The remaining notes are on the crystal's structure and ground state.", "The ground state's bands, in r²SCAN, touch or overlap only slightly, and that functional can close a real gap."]}, "run_times": {"this_property": ["HSE06 single point with band energies (14 atoms, 54 k-points, bands at 2 k-points): 35 s on 16 vCPUs (AMD EPYC).", "HSE06 single point (14 atoms, 54 k-points): 23 s on 16 vCPUs (AMD EPYC).", "r²SCAN+SOC single point with band energies (14 atoms, 54 k-points, with a search for the band edges over many further k-points): 18 s on 16 vCPUs (AMD EPYC).", "HSE06+SOC single point with band energies (14 atoms, 54 k-points, bands at 1 k-point): 2.5 min on 32 vCPUs (Intel Xeon).", "Together these used 1.7 vCPU-hours."]}}